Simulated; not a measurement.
{"material": "amorphous LaAlO₃", "defect": "interstitial Li", "method": "These results are calculated by density functional theory, in the hybrid HSE06 unless a key names another functional. The film is modelled by 6 periodic cells, with no surface, which were chosen from 8 for a low energy and a wide gap. First the learned potential PET-MAD-S 1.6 quenched them from the melt at about 60 K/ps, with springs to keep hot anions from pairing. r²SCAN then aged each by keeping whichever of over 100 local disturbances lowered it, and r²SCAN+rVV10 relaxed it to zero stress. Plain r²SCAN then relaxed its atoms once more. Each site is a random hollow of a cell. The film only relaxes about the defect, and isn't melted or annealed with it, so an impurity that was there during growth may be bonded otherwise. The search can move the defect by a bond or more, and to another place at each charge. Our plane-wave PAW DFT code relaxed each charge at fixed volume and spin, first in r²SCAN (500 eV) from distorted starts and from the neighbouring charges' structures, and then in HSE06 (450 eV) from the best of those, at the k-point (¼, ¼, ¼), with Γ too for the band edges. Spin–orbit coupling and zero-point motion are left out. Charged cells have Kumagai and Oba's correction, and vertical levels that of Gake et al., both in our own code, with the film's dielectric constants from perturbation theory in r²SCAN, at Γ in one to three of its cells.", "known_error": "In our tests, mostly on vacancies, H and main-group guests in oxides and nitrides, a site's thermodynamic level in HSE06 moved by 0.05 eV in VASP at the same structures (root mean square), by 0.2 in a cell four times as large, and by 0.2 with 60% more starts, which moved a mean of six sites by 0.1. Most hardly moved, and a few by 1 eV or more. Those starts moved HSE06's vertical levels by 0.4 eV, and formation energies in both HSE06 and r²SCAN by 0.2, apart from two sites in Si₃N₄. Where we compared them, HSE06's gaps of such cells lay from about 1.5 eV under measured ones (SiO₂ and AlN) to about 1 over (Nb₂O₅), so whether a level near an edge is in a real film's gap isn't settled.", "check_against_measurements": "In HSE06, eleven vertical levels in amorphous oxides were 0.9 eV from measured absorption, photoemission and detrapping energies (root mean square), which misses our bar of 0.6, though an absorption also has the attraction that these leave out. The error in a change was 1.2 eV, against 2.1 for predicting none. HSE06's thermodynamic levels in two silicate glasses failed against redox potentials in melts: under 80% of pairs were in order, and changes were worse than predicting none. A melt compensates each charge and these cells don't, and the errors follow the defect's charge, by about 1 eV for each unit.", "definitions": "A level is the Fermi level at which two relaxed charges are equal in energy, whatever barrier lies between them. A vertical level keeps the atoms of its first charge, and has no attraction between electron and hole. Each method's edges are its own highest filled and lowest empty levels of the same cell with nothing added. They can be tail states, and they and the film's own traps can lie on the miscoordinated atoms that a fast quench leaves. U is the level at which a charge gains an electron less that at which it loses one. It is given only at sites where every carrier is on or beside the defect, and the spin on the Li changes in both steps with no bond between anions made or broken, so its mean needn't be the difference of the mean levels. A carrier counts as spread if under about half of it lies in a sphere of 15 atoms' volume. So small a cell can't hold a shallow, hydrogen-like state. A state with no unpaired electron is spin-restricted. Each method has its own state of each charge, which is the lowest that it found, except that one with a spread carrier has to be 0.7 eV lower to count, and one with a carrier trapped elsewhere 0.5 eV. Charges that weren't tried can be lower, as the film itself can trap further carriers. A bond is any contact within 0.45 Å of the covalent radii's sum that no third atom bridges at over 80°. Formation energies have the Fermi level at the method's own valence edge, and exchange atoms with bcc Li. They leave out what the glass itself gained, where undoing the defect shows a gain. If the Li held all the change, its formal valence would be the charge. An atom's spin or share is that in its Voronoi cell.", "charges_tried": ["+1", "0"], "site": "1 of 6", "place_angstrom": [0.82, 9.21, 6.05], "the_host_cells_atoms_by_number_of_bonds_in_r2scan": {"Al": {"4": 18, "5": 3}, "La": {"6": 6, "7": 9, "8": 5, "9": 1}, "O": {"3": 19, "4": 42, "5": 2}}, "structure_before_relaxing_made_from_the_r2scan_host": {"lattice_angstrom": [[11.308, -0.097, 0.206], [-0.097, 11.416, 0.007], [0.204, 0.007, 11.607]], "positions_angstrom": {"Al1": [1.47, 2.74, 6.25], "Al2": [2.61, 8.55, 4.9], "Al3": [5.11, 5.37, 9.05], "Al4": [10.72, 0.56, 5.37], "Al5": [3.9, 3.0, 1.41], "Al6": [9.84, 9.94, 7.42], "Al7": [2.59, 4.5, 3.79], "Al8": [10.85, 7.65, 5.43], "Al9": [9.4, 4.23, 0.49], "Al10": [3.88, 0.74, 11.05], "Al11": [4.68, 2.21, 4.29], "Al12": [1.26, 10.45, 0.66], "Al13": [3.54, 9.13, 10.35], "Al14": [1.08, 6.88, 10.67], "Al15": [7.06, 7.38, 7.76], "Al16": [10.46, 9.15, 10.4], "Al17": [0.74, 9.8, 3.15], "Al18": [0.61, 4.41, 1.35], "Al19": [4.67, 7.02, 3.39], "Al20": [3.34, 0.16, 5.91], "Al21": [7.64, 9.97, 2.11], "La22": [6.93, 4.98, 2.39], "La23": [7.05, 3.17, 10.75], "La24": [7.0, 4.27, 6.32], "La25": [4.63, 10.68, 2.52], "La26": [1.61, 1.46, 2.86], "La27": [2.09, 5.69, 7.29], "La28": [3.55, 5.96, 0.56], "La29": [10.14, 7.19, 1.77], "La30": [7.06, 10.79, 10.01], "La31": [7.03, 7.64, 11.42], "La32": [4.37, 8.85, 7.37], "La33": [9.77, 5.81, 8.59], "La34": [1.37, 3.31, 9.9], "La35": [1.24, 11.2, 8.58], "La36": [10.24, 0.76, 11.65], "La37": [6.98, 11.3, 6.13], "La38": [7.73, 7.98, 4.71], "La39": [4.73, 2.14, 8.08], "La40": [10.33, 4.53, 4.85], "La41": [9.42, 1.89, 8.11], "La42": [8.16, 1.67, 3.16], "O43": [8.83, -0.09, 1.9], "O44": [5.46, 1.11, 10.31], "O45": [1.05, 4.07, 3.05], "O46": [3.28, 5.95, 3.18], "O47": [8.37, 1.33, 10.23], "O48": [6.22, 4.05, 8.69], "O49": [2.42, 3.74, 0.78], "O50": [3.03, 7.37, 6.08], "O51": [0.83, 0.72, 0.96], "O52": [9.27, 3.98, 6.99], "O53": [4.03, 8.61, 3.82], "O54": [9.3, 4.18, 10.26], "O55": [8.14, 8.28, 2.21], "O56": [8.94, 9.78, 10.97], "O57": [5.25, 9.03, 9.96], "O58": [11.01, 3.25, 0.4], "O59": [10.76, 9.21, 8.68], "O60": [0.01, 11.2, 3.86], "O61": [0.2, 9.25, 1.59], "O62": [5.29, 3.91, 0.98], "O63": [2.28, 4.11, 5.46], "O64": [8.03, 6.43, 6.65], "O65": [5.95, 1.5, 3.35], "O66": [5.06, 2.96, 5.77], "O67": [0.86, 5.82, 9.3], "O68": [6.89, 10.2, 3.76], "O69": [5.47, 5.98, 10.64], "O70": [3.55, 4.52, 8.88], "O71": [0.3, 2.2, 5.05], "O72": [9.04, 0.99, 5.26], "O73": [10.21, 4.85, 2.09], "O74": [9.87, 6.86, 4.19], "O75": [2.8, 9.53, 8.83], "O76": [7.05, 1.78, 7.45], "O77": [2.47, 1.4, 6.81], "O78": [3.68, 3.2, 3.19], "O79": [5.31, 6.98, 1.72], "O80": [2.21, 10.49, 2.44], "O81": [11.23, 1.38, 9.61], "O82": [0.78, 3.56, 7.61], "O83": [0.45, 10.33, 10.75], "O84": [5.43, 6.63, 7.86], "O85": [3.59, 0.8, 4.32], "O86": [8.13, 3.95, 4.2], "O87": [8.21, 5.77, 0.66], "O88": [6.28, 10.05, 0.96], "O89": [6.06, 6.34, 4.24], "O90": [0.99, 5.96, 0.57], "O91": [4.71, 11.34, 6.86], "O92": [3.79, 1.29, 1.13], "O93": [8.23, 3.04, 1.16], "O94": [2.86, 1.42, 9.79], "O95": [11.26, 6.31, 6.47], "O96": [3.17, 10.48, 11.45], "O97": [10.81, 7.54, 10.97], "O98": [0.94, 8.45, 4.29], "O99": [9.76, 8.92, 5.99], "O100": [7.98, 7.35, 9.24], "O101": [2.65, 7.69, 10.85], "O102": [6.69, 8.86, 6.8], "O103": [10.95, -0.05, 6.99], "O104": [2.56, 10.01, 5.87], "O105": [8.41, 10.8, 7.94], "Li106": [0.82, 9.21, 6.05]}}, "gap_in_hse06_ev": 5.22, "gap_in_r2scan_ev": 4.06, "levels": [{"charges": "+1/0", "above_valence_edge_in_hse06_ev": 4.41, "below_conduction_edge_in_hse06_ev": 0.81, "above_valence_edge_in_r2scan_ev": 3.57, "notes_on_hse06": ["Here a carrier lies mainly on the film's atoms beyond the defect's first neighbours at charge 0, in a trap that the film has anyway or that the defect made."]}], "states_in_hse06": [{"charge": "+1", "unpaired_electrons": 0, "lowest_of_the_charges_tried_at_fermi_levels": "below 4.41 eV", "formation_energy_in_r2scan_ev": -3.39, "correction_included_in_hse06_ev": 0.16, "bonds_of_the_added_Li": "O at 1.89, O at 1.97, O at 1.99, O at 2.12, O at 2.27 Å", "unpaired_electrons_tried_in_either_method": [0], "starts": {"HSE06": 2, "r²SCAN": 8}, "largest_force_ev_per_angstrom": 0.005, "relaxed_positions_of_atoms_that_moved_over_0.15_angstrom": {"O60": [0.12, 11.11, 4.04], "O99": [9.92, 8.91, 6.05], "Li106": [0.6, 10.09, 5.68]}}, {"charge": "0", "unpaired_electrons": 1, "carriers": "some trapped elsewhere in the film", "lowest_of_the_charges_tried_at_fermi_levels": "above 4.41 eV", "formation_energy_in_r2scan_ev": 0.18, "bonds_of_the_added_Li": "O at 1.89, O at 1.96, O at 1.97, O at 2.15, O at 2.24 Å", "atoms_with_most_spin": [{"atom": "La42", "spin": 0.21, "from_the_added_atom_angstrom": 5.6, "bonds": "O at 2.27, O at 2.28, O at 2.40, O at 2.46, O at 2.52, O at 3.12 Å"}, {"atom": "La26", "spin": 0.18, "from_the_added_atom_angstrom": 4.1, "bonds": "O at 2.18, O at 2.54, O at 2.57, O at 2.59, O at 2.65, O at 2.67, O at 2.75, O at 2.90 Å"}, {"atom": "La40", "spin": 0.1, "from_the_added_atom_angstrom": 5.9, "bonds": "O at 2.35, O at 2.53, O at 2.54, O at 2.60, O at 2.67, O at 2.70, O at 2.71 Å"}], "unpaired_electrons_tried_in_either_method": [1], "starts": {"HSE06": 3, "r²SCAN": 15}, "largest_force_ev_per_angstrom": 0.015, "relaxed_positions_of_atoms_that_moved_over_0.15_angstrom": {"La35": [1.2, 11.25, 8.72], "La36": [10.28, 1.0, 11.76], "La40": [10.32, 4.38, 4.68], "O56": [8.78, 9.52, 10.97], "O60": [0.11, 11.09, 4.06], "O83": [0.32, 10.41, 10.82], "O99": [9.94, 8.88, 6.06], "Li106": [0.58, 10.08, 5.67]}}]}